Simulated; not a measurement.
{"formula": "Ra2AcAg5S6", "space_group": "C2/m", "property": "electric field gradients and quadrupole couplings", "method": {"name": "r²SCAN+rVV10", "program": "dft", "known_error": "In our tests on 74 crystals, 83 quadrupole couplings of various elements lay typically 10% from the measured ones, and within 25% four times in five, though small ones can be far off."}, "notes": ["The gradients are for atoms at rest. Vzz is the tensor's principal value of largest size. A coupling is the size of eQVzz/h, for the isotope's tabulated quadrupole moment Q (Stone, IAEA, INDC(NDS)-0833, 2021). A site's number counts its element's sites in the structure's order.", "We haven't compared a gradient at Ra and Ac with measurement, so the known error doesn't cover it.", "The values leave out spin–orbit coupling.", "The remaining notes are on the crystal's structure and ground state.", "Nearly all the compounds of Ra from which the hull is built are copies of like elements' compounds, so a missing competing phase is likelier than usual.", "r²SCAN+rVV10 puts Cu's and Ag's filled d levels too high, so such a compound's gap is typically 0.6 to 1.1 eV too narrow, and can close."], "caution": "Some of these results are doubtful; see the notes after them.", "values": {"sites": {"Ag1": {"Vzz_1e21_V_per_m2": -14.7, "asymmetry": 0.17}, "Ag2": {"Vzz_1e21_V_per_m2": 1.1, "asymmetry": 0.33}, "Ag3": {"Vzz_1e21_V_per_m2": 11.4, "asymmetry": 0.04}, "Ra": {"Vzz_1e21_V_per_m2": 5.17, "asymmetry": 0.88}, "Ac": {"Vzz_1e21_V_per_m2": -8.5, "asymmetry": 0.38}, "S1": {"Vzz_1e21_V_per_m2": 4.96, "asymmetry": 0.04, "Vzz_axis": "towards a neighbouring Ag", "isotope": "33S", "quadrupole_coupling_size_MHz": 8.32, "highest_NQR_line_MHz": 4.16}, "S2": {"Vzz_1e21_V_per_m2": 4.05, "asymmetry": 0.35, "Vzz_axis": "at 12° to its shortest bond (to Ag)", "isotope": "33S", "quadrupole_coupling_size_MHz": 6.8, "highest_NQR_line_MHz": 3.47}, "S3": {"Vzz_1e21_V_per_m2": 2.43, "asymmetry": 0.89, "Vzz_axis": "along b", "isotope": "33S", "quadrupole_coupling_size_MHz": 4.07, "highest_NQR_line_MHz": 2.29}}}, "structure": {"cell": {"a": 14.063, "b": 4.364, "c": 11.252, "beta": 93.09}, "sites": [["Ag", "2a", 0, 0, 0], ["Ag", "4i", 0.0265, 0, 0.2517], ["Ag", "4i", 0.3638, 0, 0.0327], ["Ra", "4i", 0.2464, 0, 0.719], ["Ac", "2d", 0, 0.5, 0.5], ["S", "4i", 0.1365, 0, 0.4449], ["S", "4i", 0.16, 0, 0.0893], ["S", "4i", 0.4241, 0, 0.2497]], "relaxed_in": "r²SCAN+rVV10", "starting_structure": "a guess, made by putting other elements into another crystal's structure, with its cell estimated from like compounds, by learned potentials and a fit to DFT's volumes"}, "ground_state": {"method": "r²SCAN+rVV10", "program": "dft", "energy_above_hull_meV_per_atom": 0, "magnetic_order": "none"}, "notes_on_the_results": {"notes": ["By Löwdin's projections, S1's p orbital along the axis of Vzz holds 1.55 electrons, and the two across it 1.60 each on average; S2's p orbital along the axis of Vzz holds 1.58 electrons, and the two across it 1.67 each on average; S3's p orbital along the axis of Vzz holds 1.59 electrons, and the two across it 1.62 each on average. These counts move charge from anions to cations, so they compare only between sites with like neighbours, and to about 0.03 electron. In our tests an imbalance of under 0.2 electron followed the gradient poorly.", "Where the asymmetry is near 1, Vzz's sign and axis say little."]}, "run_times": {"this_property": ["r²SCAN+rVV10 single point with electric field gradients (14 atoms, 120 k-points): 11 s on 16 vCPUs (AMD EPYC).", "r²SCAN+rVV10 single point (14 atoms, 120 k-points): 36 s on 16 vCPUs (Intel Xeon).", "Together these used 13 vCPU-minutes."]}}